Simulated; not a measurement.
{"formula": "AgAlSe2", "space_group": "I-42d", "property": "self-trapping of a carrier as a small polaron", "of": {"carrier": "electron"}, "method": {"name": "r²SCAN supercell at one k-point, searched from several distortions in PBEsol, with the carrier's self-interaction avoided by taking its energy from an orbital of the distorted, neutral cell and its forces from a run with a twentieth of it", "program": "VASP 6.6.1, with our DFT code for the permittivities", "known_error": "In 34 cases in oxides and halides, of which only three were free holes, it agreed with measurement on whether a carrier traps itself."}, "notes": ["A starting distortion around a single atom was calculated for Ag and Al, and for no other element.", "The remaining notes are on the crystal's structure and ground state.", "r²SCAN puts Cu's and Ag's filled d levels too high, so such a compound's gap is typically 0.6 to 1.1 eV too narrow, and can close."], "values": {"trapping_energy_eV": 0.0}, "structure": {"cell": {"a": 6.001, "c": 10.935}, "sites": [["Ag", "4a", 0, 0, 0], ["Al", "4b", 0, 0, 0.5], ["Se", "8d", 0.2875, 0.25, 0.125]], "relaxed_in": "r²SCAN", "starting_structure": "a measured one from the Crystallography Open Database"}, "ground_state": {"method": "r²SCAN", "program": "our DFT code", "energy_above_hull_meV_per_atom": 0, "magnetic_order": "none"}, "notes_on_the_results": {"notes": ["The supercell has 48 atoms, and its images lie 11.0 Å apart. In that cell, at one k-point, VASP relaxed three starting distortions with PBEsol, in which none bound the electron, and then the likeliest of them with r²SCAN. In r²SCAN, at that k-point, the undistorted cell's lowest empty orbital is 55% on Se, 25% on Ag and 19% on Al, counting only what lies within spheres about the atoms, which would miss much of it if it is s-like.", "No self-trapped electron was found. From the likeliest starting structure it spread through the cell in both functionals, even when the forces that it exerts on the atoms were artificially increased. So the trapping energy is given as 0. A large polaron, wider than the cell, isn't ruled out."]}, "run_times": {"this_property": ["Our DFT code, r²SCAN single point (8 atoms, 75 k-points): 19 s on 4 vCPUs (Intel Xeon).", "Our DFT code, r²SCAN DFPT Γ-point phonons, permittivity and Born charges with their ground state (8 atoms, 75 k-points, 672-point k-mesh for the field's response in a reduced basis): 12 min on 16 vCPUs (Intel Xeon).", "pydefect, finite-size charge corrections: 3 s on 4 vCPUs (AMD EPYC)."]}}